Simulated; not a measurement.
{"formula": "SmFe3(BO3)4", "space_group": "R32", "property": "lattice thermal conductivity", "of": {"temperature_K": 300}, "method": {"name": "harmonic phonons by finite displacements in r²SCAN+U", "program": "Our DFT code for the forces and phonopy 4.13 for the interpolation, with our own scripts for the force constants and sums", "known_error": "In our tests of r²SCAN, 11 of 136 crystals with a measured structure had an imaginary mode, and in 7 crystals whose lowest mode was at 20i to 73i cm⁻¹, VASP's lay within 9 cm⁻¹ of it."}, "notes": ["Wavevectors q are in the reciprocal axes of the conventional cell.", "Our tests of these vibrations against measurement had no crystal with a partly filled 4f shell in the core.", "The remaining notes are on the crystal's structure and ground state.", "Sm is calculated as trivalent, with its 4f electrons held in the core, so their moment and levels are left out. Its PAW file is pslibrary's, regenerated with an added f projector that was set by agreement with VASP.", "Sm's empty 4f level may really lie below the conduction band, and narrow the gap.", "In our tests on oxides, the gap in r²SCAN with a U missed measured ones by 0.5 eV on average, and was about as often too wide as too narrow.", "r²SCAN+U can choose the wrong magnetic order, or give one to a crystal that really has none."], "caution": "The crystal's structure or ground state is in some doubt; see the notes after the results.", "values": {"conductivity_W_per_m_K": null}, "structure": {"cell": {"a": 9.59, "c": 7.614}, "sites": [["Sm", "3a", 0, 0, 0], ["Fe", "9d", 0.4509, 0, 0], ["B", "3b", 0, 0, 0.5], ["B", "9e", 0.5517, 0, 0.5], ["O", "9e", 0.1437, 0, 0.5], ["O", "9e", 0.4083, 0, 0.5], ["O", "18f", 0.0241, 0.8119, 0.1835]], "relaxed_in": "r²SCAN+U (U = 2.5 eV on Fe)", "starting_structure": "a measured one from the Crystallography Open Database"}, "ground_state": {"method": "r²SCAN+U", "program": "our DFT code", "energy_above_hull_meV_per_atom": 16, "magnetic_order_without_4f_moments": "antiferromagnetic"}, "notes_on_the_results": {"notes": ["No conductivity was calculated, since the Boltzmann equation needs every phonon to be real.", "There are imaginary modes at 1 of the 5 wavevectors that were calculated. The lowest calculated mode is 23i cm⁻¹ at q = (1, 0, 0), a wave that triples the cell. It has 80% of its kinetic energy on O and 13% on Fe. O moves furthest. So the crystal would probably distort at 0 K, unless zero-point motion prevents it. Heat can make such a structure stable, which harmonic phonons can't show.", "The remaining notes are on the crystal's structure and ground state.", "Learned potentials relaxed some other structures of this formula and put them higher, and DFT didn't calculate them, so one may still be lower."]}, "run_times": {"this_property": ["Our DFT code, r²SCAN+U single point, 123 runs (spin-polarised): from 22 s (40 atoms, 4×4×4 k-mesh) to 1.9 min (120 atoms, 18 k-points) on 16 vCPUs (AMD EPYC), summing to 2.3 h.", "Our DFT code, PBEsol+U single point (40 atoms, 3×3×3 k-mesh, spin-polarised): 32 s on 4 vCPUs (AMD EPYC).", "Our DFT code, PBEsol+U single point (40 atoms, 108 k-points, spin-polarised): 25 s on 16 vCPUs (AMD EPYC).", "Our DFT code, PBEsol+U relaxation (40 atoms, 3×3×3 k-mesh, spin-polarised, 5 steps): 45 s on 16 vCPUs (AMD EPYC).", "Our DFT code, PBEsol+U single point with band energies, 2 runs (40 atoms, 108 k-points, spin-polarised): 57 s (bands at 28 k-points) and 75 s (bands at 43 k-points) on 16 vCPUs (AMD EPYC).", "Our DFT code, PBEsol+U DFPT permittivity and Born charges with their ground state (40 atoms, 50 k-points, 72-point k-mesh for the field's response in a reduced basis, spin-polarised): 8.6 min on 16 vCPUs (AMD EPYC).", "phonopy, phonon spectrum and thermal properties from given force constants (20 atoms): 5 s on 4 vCPUs (AMD EPYC).", "phonopy, phonon density of states from given force constants (20 atoms): 3 s on 4 vCPUs (AMD EPYC).", "Together these used 40 vCPU-hours."]}}